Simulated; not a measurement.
{"formula": "Cu2ZrTeSeS", "space_group": "C2/m", "property": "spin–orbit splittings at the band edges", "method": {"name": "r²SCAN with spin–orbit coupling", "program": "dft", "known_error": "In our tests on 11 semiconductors with no atom heavier than tellurium, r²SCAN's split-off energies were typically 5% under the measured ones (in Carrier and Wei, arXiv:cond-mat/0403409), while its gaps are usually too narrow, and its spin splittings have had only one test against measurement (Sakano et al., arXiv:1205.3005)."}, "notes": ["The bands, and so the gap, were made self-consistent with spin–orbit coupling, with no atom moved.", "The crystal has an inversion, which with time reversal keeps every level twofold, so no band's spins are split.", "Coordinates of k are in the reciprocal axes of the conventional cell.", "The remaining notes are on the crystal's structure and ground state.", "r²SCAN puts Cu's and Ag's filled d levels too high, so such a compound's gap is typically 0.6 to 1.1 eV too narrow, and can close."], "structure": {"cell": {"a": 19.474, "b": 3.951, "c": 7.251, "beta": 99.82}, "sites": [["Cu", "4i", 0.0435, 0, 0.1631], ["Cu", "4i", 0.289, 0, 0.5767], ["Zr", "4i", 0.3622, 0, 0.9545], ["Te", "4i", 0.2511, 0, 0.2196], ["Se", "4i", 0.4162, 0, 0.6553], ["S", "4i", 0.0787, 0, 0.869]], "relaxed_in": "r²SCAN", "starting_structure": "a calculated one from the Open Quantum Materials Database"}, "values": {"r²SCAN_gap_without_the_coupling_eV": 0.33, "r²SCAN_gap_with_the_coupling_eV": 0.29, "valence_top_at": "Γ", "conduction_bottom_at": "zone-boundary point k = (0, 0, 0.5)", "valence_spin_splitting_meV": 0, "valence_spin_splitting_coefficient_α_eV_Å": 0, "conduction_spin_splitting_meV": 0, "conduction_spin_splitting_coefficient_α_eV_Å": 0}, "ground_state": {"method": "r²SCAN", "program": "dft", "energy_above_hull_meV_per_atom": 33, "magnetic_order": "none"}, "notes_on_the_results": {"notes": ["Without the coupling, neither edge is a threefold level that lies clear of the other bands, so no split-off energy is given."]}, "run_times": {"this_property": ["r²SCAN+SOC single point with band energies (12 atoms, 60 k-points, with a search for the band edges over many further k-points): 21 s on 16 vCPUs (AMD EPYC)."]}}